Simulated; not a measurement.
{"formula": "SrAc3Fe4O12", "space_group": "Amm2", "property": "relaxed structure and formation energy", "method": {"name": "r²SCAN+U (U = 2.5 eV on Fe)", "program": "dft", "known_error": "On oxides and halides with a U in our tests, it missed measured formation enthalpies by 0.03 eV per atom and volumes by 1% on average."}, "notes": ["The values with spin–orbit coupling rest on a further run, with no atom moved and the spins started along c. All the others leave it out.", "The hull is built from a list of measured and predicted phases of these elements, in the same method. Most of those were relaxed by a learned potential and then loosely by DFT, which in a few left the potential's cell as it was.", "The energies of the metals with a U, and of O₂, F₂ and Cl₂, each have a shift that is fitted to measured formation enthalpies.", "The states at the Fermi level are averaged over about 0.1 eV.", "A label such as Ac1 counts that element's sites, in the structure's order.", "The formation energy is relative to fcc Sr (ferromagnetic in r²SCAN, unlike the real metal; the moments lower that metal by about 8 meV per Sr atom), Fe's fitted energy, fcc Ac and O₂'s fitted energy.", "Actinium has no stable isotope, so this crystal is radioactive.", "r²SCAN+U can choose the wrong magnetic order, or give one to a crystal that really has none."], "caution": "Some of these results are doubtful; see the notes after them.", "values": {"formation_energy_eV_per_atom": -2.693, "energy_above_hull_meV_per_atom": 5, "band_gap_eV": 0.0, "states_at_fermi_level_per_eV_per_atom": 0.1, "unenhanced_sommerfeld_coefficient_mJ_per_K2_per_mol_of_atoms": 0.24, "density_g_per_cm3": 7.93, "volume_Å3_per_atom": 12.4, "magnetic_order": "antiferromagnetic", "kind_of_order_is_decided_in_this_method": false, "net_moment_μB_per_formula_unit": 0.0, "formation_energy_with_spin_orbit_eV_per_atom": -2.689, "band_gap_with_spin_orbit_eV": 0.0, "states_at_fermi_level_with_spin_orbit_per_eV_per_atom": 0.1, "dimensions_of_bonding": 3, "is_polar": true, "nearest_neighbours_Å": {"Fe–O": 1.95, "Ac–O": 2.65, "Sr–O": 2.65}, "neighbours": {"Sr": "12 O at 2.65 to 2.99 Å [SrO₁₂ cuboctahedron]", "Fe": "6 O at 1.95 to 2.02 Å [FeO₆ octahedron]", "Ac1, Ac2 and Ac3": "12 O at 2.65 to 3.00 Å [AcO₁₂ cuboctahedron]", "O1 and O5": "2 Fe at 1.97 to 2.01 Å (170 to 176° apart), 1 Sr at 2.67 to 2.82 Å and 3 Ac at 2.67 to 2.96 Å", "O2": "2 Fe at 1.98 Å (164° apart), 3 Ac (2 at 2.65 and 1 at 3.00 Å) and 1 Sr at 2.99 Å", "O3": "2 Fe at 1.95 Å (166° apart), 2 Sr at 2.65 and 2.97 Å and 2 Ac at 2.65 and 2.97 Å", "O4": "2 Fe at 2.02 Å (168° apart) and 4 Ac (1 at 2.65, 1 at 2.66 and 2 at 2.96 Å)"}, "shortest_distances_of_other_pairs_Å": {"Sr–Fe": 3.41, "Fe–Ac": 3.41, "Fe–Fe": 3.87, "Sr–Ac": 3.92, "Ac–Ac": 3.92}, "lowest_mixture_of_other_formulas": [{"formula": "AcFeO3", "space_group": "R-3c", "share_of_atoms": 0.5, "formation_energy_eV_per_atom": -2.849, "structure_is_by_analogy": true}, {"formula": "SrAcFe2O6", "space_group": "Imm2", "share_of_atoms": 0.5, "formation_energy_eV_per_atom": -2.547, "structure_is_by_analogy": true}], "energy_above_that_mixture_meV_per_atom": 5}, "structure": {"cell": {"a": 7.88, "b": 7.83, "c": 8.036}, "sites": [["Sr", "2a", 0, 0, 0], ["Fe", "8f", 0.2457, 0.2497, 0.2506], ["Ac", "2a", 0, 0, 0.5008], ["Ac", "2b", 0.5, 0, 0.0001], ["Ac", "2b", 0.5, 0, 0.5013], ["O", "4c", 0.2245, 0, 0.7504], ["O", "4c", 0.2816, 0, 0.2503], ["O", "4d", 0, 0.2199, 0.2504], ["O", "4e", 0.5, 0.2226, 0.7512], ["O", "8f", 0.2527, 0.2456, 0.5006]], "relaxed_in": "r²SCAN+U (U = 2.5 eV on Fe)", "before_relaxation": {"source": "a guess, made by putting other elements into another crystal's structure, and relaxing or resizing it with learned potentials", "space_group": "Pmm2", "cell": {"a": 5.568, "b": 7.861, "c": 5.582}, "sites": [["Sr", "1a", 0, 0, 0], ["Fe", "2g", 0, 0.2472, 0.5], ["Fe", "2h", 0.5, 0.2472, 0.0003], ["Ac", "1b", 0, 0.5, 0.0002], ["Ac", "1c", 0.5, 0, 0.5003], ["Ac", "1d", 0.5, 0.5, 0.4999], ["O", "1a", 0, 0, 0.5102], ["O", "1b", 0, 0.5, 0.4902], ["O", "1c", 0.5, 0, 0.9906], ["O", "1d", 0.5, 0.5, 0.0094], ["O", "4i", 0.2523, 0.2483, 0.2523], ["O", "4i", 0.2521, 0.2579, 0.7478]]}}, "notes_on_the_results": {"notes": ["DFT reaches this structure both by itself and after a learned potential has taken the relaxation's first steps. No distortion of lower symmetry was looked for, except any that an order of spins or orbitals brings, so the crystal may be unstable against one.", "The crystal's relaxation began in space group Pmm2 with 20 atoms in the primitive cell, and didn't keep that symmetry.", "Through its 12 O, Sr shares faces with 8 Fe and 6 Ac, and corners with 4 Sr and 8 Ac. Through its 6 O, Fe shares faces with 2 Sr and 6 Ac, and corners with 6 Fe (Fe–O–Fe 164 to 176°). Through its 12 O, Ac1 shares faces with 4 Sr, 8 Fe and 2 Ac, and corners with 12 Ac. Through its 12 O, Ac2 shares faces with 2 Sr, 8 Fe and 4 Ac, and corners with 12 Ac. Through its 12 O, Ac3 shares faces with 8 Fe and 6 Ac, and corners with 8 Sr and 4 Ac.", "Another structure of this formula, one built by analogy with a form of SrPr₃Fe₄O₁₂, in space group Pm, is level with the crystal, and has nearly the same volume.", "The magnetic order is undecided, since the lowest states are too close to rank with confidence.", "Occupations of the d shells' natural orbitals, out of 1 for each spin, with U = 2.5 eV on Fe: Fe, majority 1.00 × 3, 0.98, 0.93 and minority 0.30, 0.26, 0.11 × 3.", "The electrons with a U may settle in several states, and this is the lowest that a search found in this cell.", "Its Fermi level lies about 0.6 eV below a gap of about 1.1 eV, with 2 holes between them for every 40 atoms.", "The crystal comes out as a metal with its U, which suits insulators: a U favours moments, and an order of charges or orbitals that would open a gap can be missed."]}, "run_times": {"relaxation_and_ground_state": ["The learned potential PET-OMat, first guess at the structure, which DFT may not use (20 atoms): 10 s on 4 vCPUs (AMD EPYC).", "r²SCAN+U single point, 14 runs (20 atoms): from 2.1 min (36 k-points, spin-polarised) to 4.2 min (90 k-points, spin-polarised, light settings) on 4 vCPUs (Intel Xeon), summing to 43 min.", "r²SCAN+U single point, 43 runs: from 15 s (40 atoms, 16 k-points, spin-polarised, light settings) to 5.1 min (20 atoms, 350 k-points, spin-polarised) on 16 vCPUs, summing to 64 min.", "r²SCAN+U search for the lowest filling of the orbitals, 4 runs (spin-polarised, light settings): from 83 s (40 atoms, 6 k-points) to 2.4 min (20 atoms, 12 k-points) on 4 vCPUs (Intel Xeon), summing to 7.1 min.", "r²SCAN+U relaxation, 12 runs (spin-polarised): from 3.6 min (20 atoms, 150 k-points, 2 steps) to 65 min (40 atoms, 96 k-points, 20 steps) on 16 vCPUs, summing to 3.8 h.", "r²SCAN+U relaxation, stopped by an error (20 atoms, 150 k-points, spin-polarised, 30 steps): 34 min on 16 vCPUs (Intel Xeon).", "r²SCAN+U single point with band energies (40 atoms, 200 k-points, bands at 146 k-points, spin-polarised): 21 min on 16 vCPUs (Intel Xeon).", "r²SCAN+U single point with density of states (40 atoms, 45 k-points, 360-point k-mesh for the density of states, spin-polarised): 8.1 min on 16 vCPUs (Intel Xeon).", "r²SCAN+U+SOC single point with density of states (40 atoms, 45 k-points, 360-point k-mesh for the density of states): 76 min on 16 vCPUs (Intel Xeon).", "Together these used 119 vCPU-hours."]}}